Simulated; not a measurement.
{"formula": "Rb2PbCeO4", "space_group": "P2/m", "property": "relaxed structure and formation energy", "method": {"name": "r²SCAN", "program": "dft", "known_error": "On oxides and halides in our tests, it missed measured formation enthalpies by 0.07 eV per atom and volumes by 1% on average. Its competing phases and elements may have used any of our builds. Put on one zero, their energies agreed within 0.13 meV per atom in nine of ten, but about one magnetic run in fifty ended in another state."}, "notes": ["A learned potential took the relaxation's first steps, and DFT finished it. No distortion of lower symmetry was looked for, except any that an order of spins or orbitals brings, so the crystal may be unstable against one.", "The values with spin–orbit coupling rest on a further run, with no atom moved. All the others leave it out. In our tests on four compounds of Pb, formation energies lay 0.12 eV per atom below measured enthalpies on average without the coupling, and 0.03 below with it.", "The hull is built from a list of measured and predicted phases of these elements, in the same method. Most of those were relaxed by a learned potential and then loosely by DFT, which in a few left the potential's cell as it was.", "Without spin–orbit coupling, which lowers free atoms of Tl, Pb, Bi and Po, the cohesive energy is too high.", "A label such as Rb1 counts that element's sites, in the structure's order.", "The formation energy is relative to bcc Rb, fcc Pb, fcc Ce and O₂ molecules.", "Our list of phases has no other structure of this formula, so none was compared.", "The gap in r²SCAN is typically 20 to 30% too narrow, by our tests."], "structure": {"cell": {"a": 6.38, "b": 3.656, "c": 6.831, "beta": 108.15}, "sites": [["Rb", "1a", 0, 0, 0], ["Rb", "1e", 0.5, 0.5, 0], ["Pb", "1f", 0, 0.5, 0.5], ["Ce", "1g", 0.5, 0, 0.5], ["O", "2m", 0.2731, 0, 0.6851], ["O", "2n", 0.2983, 0.5, 0.3163]], "relaxed_in": "r²SCAN", "before_relaxation": {"source": "a calculated one from the Alexandria database", "space_group": "P2/m", "cell": {"a": 6.437, "b": 3.691, "c": 6.899, "beta": 108.15}, "sites": [["Rb", "1a", 0, 0, 0], ["Rb", "1e", 0.5, 0.5, 0], ["Pb", "1f", 0, 0.5, 0.5], ["Ce", "1g", 0.5, 0, 0.5], ["O", "2m", 0.2738, 0, 0.6846], ["O", "2n", 0.2996, 0.5, 0.3172]]}}, "values": {"formation_energy_eV_per_atom": -2.191, "energy_above_hull_meV_per_atom": 78, "cohesive_energy_eV_per_atom": 4.65, "band_gap_eV": 1.52, "gap_is_direct": false, "least_direct_gap_eV": 1.68, "density_g_per_cm3": 6.39, "volume_Å3_per_atom": 18.92, "magnetic_order": "none", "formation_energy_with_spin_orbit_eV_per_atom": -2.157, "band_gap_with_spin_orbit_eV": 1.44, "least_direct_gap_with_spin_orbit_eV": 1.49, "dimensions_of_bonding": 3, "is_polar": false, "nearest_neighbours_Å": {"Ce–O": 2.2, "Pb–O": 2.57, "Rb–O": 2.84}, "neighbours": {"Rb1": "6 O (4 at 3.01 and 2 at 3.16 Å) [RbO₆ octahedron, angles 75 to 105°]", "Rb2": "6 O (2 at 2.84 and 4 at 2.85 Å)", "Pb": "6 O (4 at 2.57 and 2 at 2.59 Å) [PbO₆ octahedron, angles 76 to 104°]", "Ce": "6 O (2 at 2.20 and 4 at 2.36 Å) [CeO₆ octahedron, angles 78 to 102°]", "O1": "1 Ce at 2.20 Å, 2 Pb at 2.57 Å and 3 Rb (2 at 2.85 and 1 at 3.16 Å)", "O2": "2 Ce at 2.36 Å, 1 Pb at 2.59 Å and 3 Rb (1 at 2.84 and 2 at 3.01 Å)"}, "shortest_distances_of_other_pairs_Å": {"Rb–Rb": 3.66, "Pb–Pb": 3.66, "Ce–Ce": 3.66, "Pb–Ce": 3.68, "Rb–Pb": 3.87, "Rb–Ce": 3.87}, "lowest_mixture_of_other_formulas": [{"formula": "Rb2Pb2O3", "space_group": "I2_13", "share_of_atoms": 0.438, "formation_energy_eV_per_atom": -1.395, "structure_is_from": "the Materials Project"}, {"formula": "Rb2CeO3", "space_group": "C2/m", "share_of_atoms": 0.375, "formation_energy_eV_per_atom": -2.564, "structure_is_from": "the Materials Project"}, {"formula": "CeO2", "space_group": "Fm-3m", "share_of_atoms": 0.188, "formation_energy_eV_per_atom": -3.718, "structure_is_from": "the Materials Project"}], "energy_above_that_mixture_meV_per_atom": 78}, "notes_on_the_results": {"notes": ["Through its 6 O, Pb shares edges with 2 Pb and 4 Ce. Through its 6 O, Ce shares edges with 4 Pb and 2 Ce. That count leaves out Rb.", "No moments survive from a start with parallel spins.", "The band gap is indirect, from the zone-boundary point k = (0, 0.5, 0.5) to the zone-boundary point k = (0, 0, 0.5). The least direct gap lies at the zone-boundary point k = (0, 0.5, 0.5). Here k is in the reciprocal axes of the conventional cell."]}, "run_times": {"relaxation_and_ground_state": ["The learned potential PET-MAD, first guess at the structure, which DFT may not use (8 atoms): 11 s on 4 vCPUs (AMD EPYC).", "r²SCAN single point, 3 runs (8 atoms): from 8 s (36 k-points) to 17 s (240 k-points) on 4 vCPUs (Intel Xeon), summing to 36 s.", "r²SCAN relaxation (8 atoms, 54 k-points, 6 steps): 16 s on 4 vCPUs (Intel Xeon).", "r²SCAN single point with band energies, 3 runs (8 atoms, 60 k-points): from 9 s (bands at 10 k-points) to 22 s (bands at 31 k-points) on 4 vCPUs (Intel Xeon), summing to 44 s.", "r²SCAN+SOC single point with band energies (8 atoms, 36 k-points, bands at 11 k-points): 17 s on 4 vCPUs (Intel Xeon).", "Together these used 8.3 vCPU-minutes."]}}